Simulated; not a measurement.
{"step": "SiCl2N(CH3)2* → SiClN(CH3)2* + Cl*", "face": "δ-Ni₂Si(100)", "about": "Part of a network of reactions for the thermal atomic layer deposition of Ni2Si on itself. The slab was cut from the crystal at rev-vdW-DF2's lattice (a = 5.016, b = 3.715, c = 7.040 Å), and is 6.9 Å thick, with its lowest 44% of atoms held and Ni outermost. In rev-vdW-DF2 it had the lowest surface energy, by only 1 to 3%, of 57 endings of 9 low-index faces that aren't polar, each in its smallest cell, at chemical potentials midway between those of the film's equilibria with its two neighbouring solids. In rev-vdW-DF2's tests of this slab with Cl, CO and an adatom, a finer k-mesh than the energies' moved an energy of adsorption by up to 0.007 eV (0.5%), a wider cell (where the site was the same) by 0.009 eV (0.7%), and more held layers by 0.07 eV (5.0%), where the percentages are of those energies' mean size. The film is taken to be this form of the crystal, though it may grow in another, or be amorphous.", "method": "Plane-wave PAW DFT in our DFT code. rev-vdW-DF2 made the structures and vibrations, from starts that learned potentials proposed, and r²SCAN+rVV10, optB88-vdW and RPBE are single points on those structures. optB88-vdW is close kin to rev-vdW-DF2, so their agreement shows little, and RPBE has no dispersion, so it binds large fragments too weakly. A star marks what is adsorbed. Each fragment is alone in its cell on a clean face, where a film that grows is crowded and rough. Energies are electronic, with no zero-point energy unless they say so. The slab is Ni48Si24, with its lowest 32 atoms held, in a cell of 1.05 nm² by 25 Å, with a dipole correction. Its k-mesh is 2×2 shifted for structures and 3×3 for energies, which are extrapolated from a Gaussian smearing of 0.2 eV. Each energy had a search for lower electronic states. rev-vdW-DF2's also tested for a magnet, and the other methods have spin only where it found one. Wavenumbers are with the slab held still, so by the reduced mass the stretch of a bond to one of its atoms is too low, by up to about half where that atom is much the lighter. Reactants and products are each at their lowest found, and apart, from runs that aren't among those timed here. Atoms count as bonded within 1.22 times the sum of their covalent radii plus 0.1 Å, and hollows of different stacking aren't told apart.", "search": "The learned potential PET-MAD began 18 scans and 40 guesses with the bonds half made, and refined the lowest, which it also tried at 24 other places. Another learned potential climbed from 32 copies of the lowest tops. DFT tried 2 of the lowest paths, and a lower one may exist. Moves between sites and conformers are taken to be faster than the step. One calculator jumped between all these structures, which is the likely cause of any warning on its trajectory's energy.", "known_errors": ["Against 15 barriers of small molecules on Ru, Rh, Ir and NiAl, derived from measurements (three are those of functionals that match molecular beams, one of them RPBE), the mean absolute error was 0.41 eV (46% of the mean size) in rev-vdW-DF2, 0.50 (55%) in r²SCAN+rVV10, 0.35 (39%) in optB88-vdW and 0.16 (18%) in RPBE. On average rev-vdW-DF2 put the 7 from the gas 0.56 eV (77%) too low, the 5 splittings on the surface 0.29 eV (31%) too low and the 3 recombinations 0.28 eV (22%) too high. In rev-vdW-DF2, 29 differences between them of over 0.2 eV (0.87 on average) were 58% off, and 86% had the right sign. So rev-vdW-DF2 missed our pass mark (0.2 eV and 25%, with differences under 50% off and 85% right in sign). RPBE met it. Trends between faces are barely tested. No measured case had a halogen, a precursor or a large ligand, or was on Mo or a silicide.", "A random 162 steps were searched again on PET-MAD alone, about three times as hard and from another seed. In rev-vdW-DF2 its top was over 0.1 eV lower (about 14% of a typical barrier) in 24, and that much higher in 11. Only 10 of the lower ones were converged saddles that lead to the products, and those were at most 0.5 eV lower.", "As a test of the program alone, VASP made r²SCAN+rVV10 single points on the same structures for 1099 steps of smaller fragments without spin. Its barriers differed from our DFT code's by a mean 0.004 eV (0.6% of their mean size), and by at most 0.03."], "outcome": "The top is a saddle that was converged on DFT's forces, with a negative curvature along its mode. DFT relaxations from its two sides gave the structures before and after it. Those could stop at 0.05 eV/Å, so either may be a shelf and no true minimum.", "top_above_the_reactants_eV": {"rev-vdW-DF2": 0.2, "r²SCAN+rVV10": 0.12, "optB88-vdW": 0.32, "RPBE": 0.33, "range": "0.21 eV, 87% of their mean size (0.20 eV without RPBE)"}, "reaction_energy_eV": {"rev-vdW-DF2": -0.21, "r²SCAN+rVV10": -0.28, "optB88-vdW": -0.09, "RPBE": -0.08, "range": "0.20 eV, 121% of their mean size (0.19 eV without RPBE)", "signs": "agree"}, "rates": {"about": "By transition-state theory, at kT/h over the highest in free energy of the top and the two sides, with no tunnelling, diffusion or count of equivalent paths. Where two fragments meet, a constant is per site, and is to be multiplied by both coverages. The adsorbate's atoms vibrate harmonically on a rigid slab, with imaginary modes and those under 50 cm⁻¹ raised to that, which understates the entropy of what is loosely bound.", "°C": [200, 300, 400], "forward": {"rev-vdW-DF2_zero_point_change_to_the_top_eV": -0.01, "rev-vdW-DF2_prefactor_over_the_top_at_300_°C_per_s": "3.0e+12", "log10_rate_constant_per_s": {"rev-vdW-DF2": [10.5, 10.8, 11.1], "r²SCAN+rVV10": [11.3, 11.5, 11.7], "optB88-vdW": [9.1, 9.7, 10.2], "RPBE": [9.0, 9.6, 10.1], "range": [2.3, 1.9, 1.6], "range_without_RPBE": [2.2, 1.8, 1.5]}}, "backward": {"rev-vdW-DF2_zero_point_change_to_the_top_eV": 0.0, "rev-vdW-DF2_prefactor_over_the_top_at_300_°C_per_s": "3.4e+12", "log10_rate_constant_per_s": {"rev-vdW-DF2": [8.2, 9.0, 9.5], "r²SCAN+rVV10": [8.2, 9.0, 9.5], "optB88-vdW": [8.2, 8.9, 9.5], "RPBE": [8.2, 8.9, 9.5], "range": [0.0, 0.1, 0.0], "range_without_RPBE": [0.0, 0.1, 0.0]}}}, "in_rev-vdW-DF2": {"apart": {"SiCl2N(CH3)2*": "N to 1 Ni; Si to 2 Ni", "SiClN(CH3)2*": "N to 1 Ni; Si to 3 Ni", "Cl*": "Cl to 2 Ni"}, "along_the_path": {"before": {"eV_against_the_top_on_the_structures_mesh": -0.17, "parting_Si10–Cl11_Å": 2.29, "bonded": "N to 1 Ni; Si to 3 Ni; Cl to 1 Ni"}, "top": {"eV_against_the_top_on_the_structures_mesh": 0.0, "parting_Si10–Cl11_Å": 3.23, "bonded": "N to 1 Ni; Si to 3 Ni; Cl to 1 Ni"}, "after": {"eV_against_the_top_on_the_structures_mesh": -0.2, "parting_Si10–Cl11_Å": 3.49, "bonded": "N to 1 Ni; Si to 3 Ni; Cl to 2 Ni"}}, "at_the_top": {"bonds_to_the_slab_Å": {"N5–Ni(s)": [2.04], "Si10–Ni(s)": [2.21, 2.34, 2.44], "Cl11–Ni(s)": [2.21]}, "own_bonds_Å": {"C1–N5": 1.48, "N5–C6": 1.48, "N5–Si10": 1.8, "Si10–Cl12": 2.09}, "bader_charge_e": -0.19, "bader_charges_e": {"C1": 0.31, "N5": -1.35, "C6": 0.31, "Si10": 1.66, "Cl11": -0.53, "Cl12": -0.74}, "work_function_eV": {"clean": 4.95, "with_it": 4.73}, "d_band_centre_of_the_bonded_atoms_when_clean_eV": -1.52, "largest_move_of_a_slab_atom_Å": 0.37, "wavenumbers_cm-1": "42i 41 61 73 105 133 169 177 210 230 248 260 280 312 389 423 507 594 916 1014 1077 1113 1130 1223 1391 1416 1417 1432 1435 1449 2918 2921 2983 2986 3044 3048", "structure_Å": "C1 0.00 0.00 2.51; H2 -0.35 0.21 3.54; H3 -0.24 0.86 1.88; H4 1.09 -0.16 2.52; N5 -0.66 -1.22 2.01; C6 -0.40 -2.35 2.92; H7 -0.79 -2.14 3.93; H8 0.69 -2.51 2.98; H9 -0.86 -3.27 2.55; Si10 -2.25 -1.13 1.15; Cl11 -2.89 1.92 2.01; Cl12 -3.54 -2.26 2.34; Ni(s) -0.27 -1.73 0.07; Ni(s) -2.35 -1.19 -1.29; Ni(s) -2.93 0.72 0.15"}}, "run_times": ["a search for a fragment's poses with the learned potential PET-MAD (84 atoms): 576 s on 16 vCPUs (Intel Xeon).", "a search for a step's saddles with the learned potential PET-MAD (84 atoms): 810 s on 16 vCPUs (Intel Xeon).", "rev-vdW-DF2 search for a saddle and its ends in our DFT code, with the learned potential PET-MAD choosing the steps (84 atoms): 616 s on 16 vCPUs (AMD EPYC).", "rev-vdW-DF2 relaxation of a slab in our DFT code (72 atoms): 23 s on 16 vCPUs (AMD EPYC).", "rev-vdW-DF2 single point on a slab in our DFT code, with a search for lower electronic states, 3 runs (72 to 84 atoms): 17 to 943 s each on 16 vCPUs (AMD EPYC, Intel Xeon).", "r²SCAN+rVV10 single point on a slab in our DFT code, with a search for lower electronic states, 2 runs (72 to 84 atoms): 100 to 467 s each on 16 vCPUs (AMD EPYC, Intel Xeon).", "optB88-vdW single point on a slab in our DFT code, with a search for lower electronic states, 2 runs (72 to 84 atoms): 37 to 87 s each on 16 vCPUs (AMD EPYC).", "RPBE single point on a slab in our DFT code, with a search for lower electronic states, 2 runs (72 to 84 atoms): 30 to 85 s each on 16 vCPUs (AMD EPYC, Intel Xeon).", "searches for saddles and their ends with a learned potential, and not DFT (84 atoms): 27 s on one shared H100.", "rev-vdW-DF2 force constants of an adsorbate by finite differences in our DFT code, 2 runs (84 atoms): 708 to 784 s each on 16 vCPUs (AMD EPYC, Intel Xeon)."]}